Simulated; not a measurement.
{"formula": "CaPtBi", "space_group": "Pnma", "property": "plasma frequency and Fermi velocity", "method": {"name": "r²SCAN", "program": "The DFT code and BoltzTraP2 26.3.1", "known_error": "In our tests on 28 metals, its plasma frequencies missed the measured ones by 13% in the median and were mostly too high, most of all in the magnets Fe and FeSn, at 1.7 and 2.6 times the measured."}, "notes": ["BoltzTraP2 interpolated the bands from 140 irreducible k-points. The sums over the Fermi surface are at 300 K, without spin–orbit coupling. The plasma frequency is Drude's, unscreened. All electrons are taken to have one mean free path λ, which isn't calculated. Correlations that make electrons heavier are left out."], "structure": {"cell": {"a": 7.46, "b": 4.725, "c": 8.162}, "sites": [["Ca", "4c", 0.0093, 0.25, 0.1974], ["Pt", "4c", 0.2958, 0.25, 0.9154], ["Bi", "4c", 0.1848, 0.25, 0.5904]], "relaxed_in": "r²SCAN", "starting_structure": "a calculated one from the Open Quantum Materials Database"}, "values": {"plasma_frequency_eV": 3.37, "rms_fermi_velocity_1e5_m_per_s": 5.02, "resistivity_times_mean_free_path_1e-16_ohm_m2": 23.1, "lowest_plasma_frequency_eV": 2.74, "highest_plasma_frequency_eV": 4.12, "resistivity_times_mean_free_path_along_best_axis_1e-16_ohm_m2": 16.1, "resistivity_times_mean_free_path_along_worst_axis_1e-16_ohm_m2": 36.2}, "ground_state": {"method": "r²SCAN", "program": "dft", "energy_above_hull_meV_per_atom": 0, "magnetic_order": "none"}, "notes_on_the_results": {"notes": ["The plasma frequency is 4.12 eV along b, 3.11 along a and 2.74 along c, with a root mean square of 3.37. On their own k-mesh, these sums have 0.41 states per eV and atom at the Fermi level.", "The resistivity times λ is 16.1 × 10⁻¹⁶ Ω m² along b, 25.1 along a and 36.2 along c, with a harmonic mean of 23.1."]}, "run_times": {"this_property": ["r²SCAN single point with band energies, 3 runs (12 atoms, 160 k-points): from 13 s (bands at 60 k-points) to 27 s (bands at 320 k-points) on 16 vCPUs (AMD EPYC), summing to 60 s.", "BoltzTraP2, band interpolation and Boltzmann transport, 2 runs (12 atoms, 6 bands): 3 s (60 irreducible k-points) and 4 s (140 irreducible k-points) on 4 vCPUs (AMD EPYC).", "Together these used 16 vCPU-minutes."]}}